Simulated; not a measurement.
{"formula": "Al5C3N", "space_group": "P6_3/mmc", "property": "electric field gradients and quadrupole couplings", "method": {"name": "r²SCAN", "program": "dft", "known_error": "In our tests on 74 crystals, 83 quadrupole couplings of various elements lay typically 10% from the measured ones, and within 25% four times in five, though small ones can be far off."}, "notes": ["The gradients are for atoms at rest. Vzz is the tensor's principal value of largest size. A coupling is the size of eQVzz/h, for the isotope's tabulated quadrupole moment Q (Stone, IAEA, INDC(NDS)-0833, 2021). A site's number counts its element's sites in the structure's order.", "The remaining notes are on the crystal's structure and ground state.", "A measured crystal that otherwise matches it is reported with a distortion to a lower symmetry, which the calculated one lacks.", "The gap in r²SCAN is typically 20 to 30% too narrow, by our tests."], "structure": {"cell": {"a": 3.328, "c": 20.805}, "sites": [["Al", "2c", "1/3", "2/3", 0.25], ["Al", "4e", 0, 0, 0.1541], ["Al", "4f", "1/3", "2/3", 0.0479], ["C", "2a", 0, 0, 0], ["C", "4f", "1/3", "2/3", 0.1401], ["N", "2b", 0, 0, 0.25]], "relaxed_in": "r²SCAN", "starting_structure": "a calculated one from the Alexandria database"}, "values": {"sites": {"Al1": {"Vzz_1e21_V_per_m2": 1.8, "asymmetry": 0.0, "Vzz_axis": "along c", "isotope": "27Al", "quadrupole_coupling_size_MHz": 6.37, "highest_NQR_line_MHz": 1.91}, "Al2": {"Vzz_1e21_V_per_m2": 4.88, "asymmetry": 0.0, "Vzz_axis": "along c (towards a neighbouring N)", "isotope": "27Al", "quadrupole_coupling_size_MHz": 17.3, "highest_NQR_line_MHz": 5.19}, "Al3": {"Vzz_1e21_V_per_m2": -4.0, "asymmetry": 0.0, "Vzz_axis": "along c (towards a neighbouring C)", "isotope": "27Al", "quadrupole_coupling_size_MHz": 14.2, "highest_NQR_line_MHz": 4.26}, "C1": {"Vzz_1e21_V_per_m2": -0.69, "asymmetry": 0.0}, "C2": {"Vzz_1e21_V_per_m2": 1.26, "asymmetry": 0.0}, "N": {"Vzz_1e21_V_per_m2": -1.38, "asymmetry": 0.0, "isotope": "14N", "quadrupole_coupling_size_MHz": 0.683, "highest_NQR_line_MHz": 0.512}}}, "ground_state": {"method": "r²SCAN", "program": "dft", "energy_above_hull_meV_per_atom": 47, "magnetic_order": "none"}, "notes_on_the_results": {"notes": ["By Löwdin's projections, Al1's p orbital along the axis of Vzz holds 0.49 electrons, and the two across it 0.44 each on average; Al2's p orbital along the axis of Vzz holds 0.42 electrons, and the two across it 0.53 each on average; Al3's p orbital along the axis of Vzz holds 0.56 electrons, and the two across it 0.48 each on average. These counts move charge from anions to cations, so they compare only between sites with like neighbours, and to about 0.03 electron. In our tests an imbalance of under 0.2 electron followed the gradient poorly."]}, "run_times": {"this_property": ["r²SCAN single point with electric field gradients (18 atoms, 242 k-points): 7 s on 4 vCPUs (AMD EPYC).", "r²SCAN single point (18 atoms, 242 k-points): 9 s on 4 vCPUs (AMD EPYC).", "Together these used 64 vCPU-seconds."]}}